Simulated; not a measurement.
{"formula": "Rb4CoBr6", "space_group": "Cc", "property": "relaxed structure and formation energy", "method": {"name": "r²SCAN+U+rVV10 (U = 2.3 eV on Co)", "program": "dft", "known_error": "On oxides and halides with a U in our tests, it missed measured formation enthalpies by 0.03 eV per atom and volumes by 2% on average. Its competing phases and elements may have used any of our builds. Put on one zero, their energies agreed within 0.13 meV per atom in nine of ten, but about one magnetic run in fifty ended in another state."}, "notes": ["A learned potential took the relaxation's first steps, and DFT finished it. No distortion of lower symmetry was looked for, except any that an order of spins or orbitals brings, so the crystal may be unstable against one.", "The hull is built from a list of measured and predicted phases of these elements, in the same method. Most of those were relaxed by a learned potential and then loosely by DFT, which in a few left the potential's cell as it was.", "The energies of the metals with a U, and of O₂, F₂ and Cl₂, each have a shift that is fitted to measured formation enthalpies.", "A label such as Rb1 counts that element's sites, in the structure's order.", "The formation energy is relative to bcc Rb, Co's fitted energy and solid Br₂.", "Our list of phases has no other structure of this formula, so none was compared.", "Its gap is called direct or indirect in the zone of the magnetic cell, which is twice as large as the crystal's primitive cell and folds its bands.", "In our tests on five chlorides and bromides, the gap in r²SCAN with a U was up to 1.5 eV too narrow.", "r²SCAN+U+rVV10 can choose the wrong magnetic order, or give one to a crystal that really has none."], "caution": "Some of these results are doubtful; see the notes after them.", "structure": {"cell": {"a": 14.291, "b": 6.979, "c": 16.544, "beta": 100.48}, "sites": [["Rb", "4a", 0, 0.2061, 0], ["Rb", "4a", -0.0222, 0.1997, 0.3171], ["Rb", "4a", 0.1504, 0.2765, 0.7109], ["Rb", "4a", 0.323, 0.2151, 0.0767], ["Co", "4a", 0.2694, 0.2192, 0.3177], ["Br", "4a", 0.0293, 0.3035, 0.5189], ["Br", "4a", 0.15, 0.229, 0.191], ["Br", "4a", 0.1987, -0.01, 0.3966], ["Br", "4a", 0.2831, 0.515, 0.3899], ["Br", "4a", 0.3467, 0.2912, 0.6294], ["Br", "4a", 0.4303, 0.1776, 0.2888]], "relaxed_in": "r²SCAN+U+rVV10 (U = 2.3 eV on Co)", "before_relaxation": {"source": "a calculated one from the Alexandria database", "space_group": "Cc", "cell": {"a": 16.604, "b": 8.359, "c": 16.32, "beta": 112.02}, "sites": [["Rb", "4a", 0, 0.1444, 0], ["Rb", "4a", 0.0697, 0.3289, 0.3255], ["Rb", "4a", 0.2328, 0.288, 0.6802], ["Rb", "4a", 0.3597, 0.153, 0.0453], ["Co", "4a", 0.2909, 0.2383, 0.2796], ["Br", "4a", 0.0413, 0.2473, 0.5129], ["Br", "4a", 0.2053, 0.2942, 0.1258], ["Br", "4a", 0.2281, 0.0176, 0.3294], ["Br", "4a", 0.2814, 0.4706, 0.365], ["Br", "4a", 0.4064, 0.2179, 0.6315], ["Br", "4a", 0.4382, 0.1959, 0.2919]]}}, "values": {"formation_energy_eV_per_atom": -1.602, "energy_above_hull_meV_per_atom": 54, "band_gap_eV": 2.96, "gap_is_direct": false, "least_direct_gap_eV": 2.97, "density_g_per_cm3": 3.6, "volume_Å3_per_atom": 36.87, "magnetic_order": "antiferromagnetic", "kind_of_order_is_decided_in_this_method": true, "net_moment_μB_per_formula_unit": 0.0, "dimensions_of_bonding": 3, "is_polar": true, "nearest_neighbours_Å": {"Co–Br": 2.38, "Rb–Br": 3.26}, "neighbours": {"Rb1": "7 Br at 3.33 to 3.83 Å", "Rb2, Rb3 and Rb4": "7 Br at 3.26 to 3.72 Å", "Co": "4 Br (1 at 2.38, 1 at 2.40 and 2 at 2.45 Å) [CoBr₄ tetrahedron, angles 101 to 122°]", "Br1": "5 Rb at 3.26 to 3.59 Å", "Br2 and Br6": "1 Co at 2.45 Å and 5 Rb at 3.38 to 3.72 Å", "Br3 and Br4": "1 Co at 2.38 to 2.40 Å and 4 Rb at 3.47 to 3.83 Å", "Br5": "5 Rb at 3.32 to 3.64 Å"}, "lowest_mixture_of_other_formulas": [{"formula": "Rb3CoBr5", "space_group": "I4/mcm", "share_of_atoms": 0.818, "formation_energy_eV_per_atom": -1.582, "structure_is_by_analogy": true}, {"formula": "RbBr", "space_group": "Pm-3m", "share_of_atoms": 0.182, "formation_energy_eV_per_atom": -1.985, "structure_is_from": "the Materials Project"}], "energy_above_that_mixture_meV_per_atom": 54}, "notes_on_the_results": {"notes": ["The lowest orders that were compared lie within 1 meV per magnetic atom of each other, so in this method the crystal would order only below about 10 K, if at all, unless other pairs of spins couple more strongly.", "The crystal's relaxation moved far from the starting structure.", "The RbBr in the mixture lies 3 meV per atom below its usual form, which is in space group Fm-3m (COD 9009737).", "Occupations of the d shells' natural orbitals, out of 1 for each spin, with U = 2.3 eV on Co: Co, majority 1.00 × 5 and minority 0.99 × 2, 0.15, 0.11, 0.09.", "The electrons with a U may settle in several states, and this is the lowest that a search found in this cell."]}, "run_times": {"relaxation_and_ground_state": ["The learned potential PET-OMat, first guess at the structure, which DFT may not use (22 atoms): 8 s on 4 vCPUs (AMD EPYC).", "r²SCAN+U+rVV10 single point, 26 runs (spin-polarised): from 17 s (22 atoms, 12 k-points, light settings) to 74 s (44 atoms, 6 k-points, light settings) on 16 vCPUs (Intel Xeon), summing to 14 min.", "r²SCAN+U+rVV10 single point (22 atoms, 9 k-points, light settings): 23 s on 4 vCPUs (Intel Xeon).", "r²SCAN+U+rVV10 search for the lowest filling of the orbitals (22 atoms, 3 k-points, spin-polarised, light settings): 3.1 min on 4 vCPUs (Intel Xeon).", "r²SCAN+U+rVV10 search for the lowest filling of the orbitals (44 atoms, 3 k-points, spin-polarised, light settings): 73 s on 16 vCPUs (Intel Xeon).", "r²SCAN+U+rVV10 relaxation, 6 runs (spin-polarised): from 26 s (22 atoms, 15 k-points, 2 steps) to 4.0 min (88 atoms, 18 k-points, 2 steps) on 16 vCPUs (Intel Xeon), summing to 11 min.", "r²SCAN+U+rVV10 single point with band energies, 2 runs (44 atoms, 36 k-points, spin-polarised): 3.9 min (bands at 46 k-points) and 6.5 min (bands at 54 k-points) on 16 vCPUs (Intel Xeon).", "Together these used 10 vCPU-hours."]}}